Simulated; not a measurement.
{"formula": "Zr3O3N2", "space_group": "Cm", "property": "point defect", "of": {"defect": "Cl on O's site", "site": ["O", "2a", 0.9018, 0, 0.5503]}, "method": {"name": "HSE06 supercell at one k-point, with the atoms held where r²SCAN left them after a search in PBEsol, and corrected for its size", "program": "VASP 6.6.1, with our DFT code for the band gap and the permittivities, and pydefect 0.10.1 for the correction"}, "notes": ["Only the nearest neighbours are listed, so longer bonds may be left out.", "The remaining notes are on the crystal's structure and ground state.", "The gap in r²SCAN is typically 20 to 30% too narrow, by our tests."], "caution": "Some of these results are doubtful; see the notes after them.", "values": {"host_band_gap_eV": 3.88, "stable_charges": [1, 0, -1], "transition_levels": [{"charges": "+1/0", "above_valence_band_eV": 3.48, "below_conduction_band_eV": 0.4}, {"charges": "0/-1", "above_valence_band_eV": 3.72, "below_conduction_band_eV": 0.16}]}, "structure": {"cell": {"a": 10.599, "b": 4.053, "c": 10.655, "beta": 90.39}, "sites": [["Zr", "2a", 0, 0, 0], ["Zr", "2a", 0.0025, 0, 0.3707], ["Zr", "2a", 0.0473, 0, 0.6823], ["Zr", "2a", 0.665, 0, 0.1903], ["Zr", "2a", 0.7147, 0, 0.4939], ["Zr", "2a", 0.7173, 0, 0.8711], ["O", "2a", 0.5504, 0, 0.0058], ["O", "2a", 0.6104, 0, 0.6866], ["O", "2a", 0.8093, 0, 0.046], ["O", "2a", 0.8124, 0, 0.3187], ["O", "2a", 0.8975, 0, 0.8155], ["O", "2a", 0.9018, 0, 0.5503], ["N", "2a", 0.0934, 0, 0.1785], ["N", "2a", 0.1531, 0, 0.8607], ["N", "2a", 0.1578, 0, 0.516], ["N", "2a", 0.5596, 0, 0.3595]], "relaxed_in": "r²SCAN", "starting_structure": "a calculated one from the Materials Project"}, "ground_state": {"method": "r²SCAN", "program": "our DFT code", "energy_above_hull_meV_per_atom": 3, "magnetic_order": "none"}, "notes_on_the_results": {"notes": ["Charges from +1 to −1 were calculated, in a supercell of 80 atoms whose images lie 10.6 Å apart. There, at one mean-value k-point, away from Γ, VASP relaxed 14 defect structures with PBEsol, and then, with r²SCAN, the best at each charge that the defect held. A relaxation stops, often at its first step in the second functional, once it is predicted to gain under 4 meV more in the first or 8 meV in the second, and that gain is counted. One that runs out of steps may have up to 50 meV left. The size correction (after Kumagai and Oba) uses a static permittivity of 13 to 25 by axis. Of three sites it is on the one that is lowest at a charge of +1, by 0.24 and 1.51 eV in PBEsol. Its other charges were started only there, and on another site its levels may differ. Of the six sites that O has, only three were calculated.", "VASP then ran HSE06 on four of the defect's structures and on the perfect cell, with the atoms held. Those are the states that were stable in r²SCAN or might become so, and the hybrid hasn't tested any other charge. The valence-band top is the perfect cell's highest level, moved by r²SCAN's step from its k-point to the true top, and the gap of 3.9 eV is HSE06's by our DFT code.", "As the Fermi level rises through the gap, the defect's charge goes from +1 to 0, then −1. (+1/0) lies 3.48 eV above the valence-band top and 0.40 eV below the conduction-band bottom. (0/−1) lies 3.72 eV above the valence-band top and 0.16 eV below the conduction-band bottom.", "Counting from the valence-band top, the study from r²SCAN's energies, in the same gap, has (+1/0) at 3.33 eV; (0/−1) at 3.59 eV.", "At a charge of +1, it has 3 Zr at 2.51 to 2.81 Å, 2 N at 2.84 to 3.00 Å and 4 O at 2.90 to 3.06 Å, where O had 3 Zr at 2.07 to 2.20 Å, 2 O at 2.64 to 2.83 Å and 1 N at 2.74 Å, and lies 1.1 Å off the site. At a charge of 0, with one unpaired electron and 72% of the atoms' spin on three Zr, it has 2 Zr at 2.51 to 2.56 Å, 1 N at 2.76 Å and 3 O at 2.84 to 2.96 Å, where O had 3 Zr at 2.07 to 2.20 Å and 1 O at 2.83 Å (of which 1 Zr is now 3.07 Å away), and lies 1.5 Å off the site. At a charge of −1, it has 2 Zr at 2.51 to 2.60 Å, 1 N at 2.72 Å and 3 O at 2.80 to 2.92 Å, where O had 3 Zr at 2.07 to 2.20 Å and 1 O at 2.83 Å (of which 1 Zr is now 3.27 Å away), and lies 1.7 Å off the site.", "HSE06 often makes so wide a gap too narrow, by a few tenths of an eV or, in the widest, by over 2 eV, so levels may lie further from one edge or both than is given, and one just inside the true gap may be missed."], "on_the_method": {"known_error": "Twenty donors' levels were 0.13 eV from measured ones on average, but the eight deeper than 0.1 eV were 0.3 off and the worst 1.2."}}, "run_times": {"this_property": ["Our DFT code, r²SCAN single point (16 atoms, 48 k-points): 8 s on 4 vCPUs (AMD EPYC).", "Our DFT code, HSE06 single point with band energies (16 atoms, 24 k-points, bands at 4 k-points): 72 s on 16 vCPUs (AMD EPYC).", "Our DFT code, r²SCAN single point with band energies (16 atoms, 98 k-points, bands at 4 k-points): 15 s on 4 vCPUs (AMD EPYC).", "Our DFT code, r²SCAN DFPT Γ-point phonons, permittivity and Born charges with their ground state (16 atoms, 48 k-points, further k-points of its own for the field's response): 48 s on 16 vCPUs (AMD EPYC).", "pydefect, finite-size charge corrections, 20 runs: 2 to 4 s each on 4 vCPUs, summing to 58 s.", "Its runs, timed or not, include those on the perfect crystal, and the semilocal search for the defect's structures."]}}